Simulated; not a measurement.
{"formula": "Sc3RhIn3Ge2", "space_group": "P-62m", "property": "Bader charges", "method": {"name": "r²SCAN, with Bader's analysis of the density", "program": "our DFT code", "known_error": "In our tests on over 100 crystals, our DFT code's and VASP's mean charges of an element differed by 0.01 e in the median, and by about 0.3 e at most, in perchlorates, where our DFT code's match a calculation with all the electrons."}, "notes": ["A Bader charge is not an oxidation state: in a salt it's usually smaller, and in an alloy it also counts how the atoms share the space.", "Our own script averages the atoms' charges, and gives any maximum of the density on a bond between two like atoms of a non-metal or metalloid to those atoms.", "Electrons between the atoms, as in an electride, count as an atom's unless the density has a maximum there."], "values": {"mean_charges_e": {"Sc": 1.52, "Rh": -1.46, "In": 0.0, "Ge": -1.54}, "mean_basin_volumes_Å3": {"Sc": 12.5, "Rh": 22.7, "In": 21.1, "Ge": 27.2}}, "structure": {"cell": {"a": 7.063, "c": 4.125}, "sites": [["Sc", "3f", 0.4051, 0, 0], ["Rh", "1a", 0, 0, 0], ["In", "3g", 0.7505, 0, 0.5], ["Ge", "2d", "1/3", "2/3", 0.5]], "relaxed_in": "r²SCAN", "starting_structure": "a calculated one from the Alexandria database"}, "ground_state": {"method": "r²SCAN", "program": "our DFT code", "energy_above_hull_meV_per_atom": 35, "magnetic_order": "none"}, "run_times": {"this_property": ["Our DFT code, r²SCAN single point with Bader charges (9 atoms, 588 k-points): 33 s on 4 vCPUs (AMD EPYC)."]}}